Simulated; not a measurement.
{"formula": "BeAlSiO4(OH)", "space_group": "P2_1/c", "property": "the elastic constants, and the bulk, shear and Young's moduli", "method": {"name": "small strains, starting from the crystal as relaxed in vdW-DF2", "program": "VASP 6.6.1", "run_in": "vdW-DF2", "as_run": ["VASP strained the relaxed crystal, in vdW-DF2."], "in_general": "The cell is strained slightly along each independent direction, its atoms are relaxed, and the elastic constants are read from the stresses, in the ground state's own method and magnetic order. The moduli are Hill's means for a dense polycrystal at 0 K. They say how a perfect crystal gives at first, and nothing of when it yields or breaks. Our DFT code, VASP or ABINIT gives the forces and stresses, and our own scripts fit the constants to them. Outside our DFT code they also relax the atoms, and they correct VASP's stress for its cutoff."}, "notes": ["VASP strained the relaxed crystal, in vdW-DF2."], "structure": {"cell": {"a": 4.718, "b": 14.607, "c": 4.864, "beta": 100.49}, "sites": [["Be", "4e", 0.0454, 0.1992, 0.3246], ["Al", "4e", 0.4548, 0.5559, 0.2495], ["H", "4e", 0.5114, 0.2048, 0.4752], ["Si", "4e", 0.0354, 0.6008, 0.6789], ["O", "4e", 0.0215, 0.7, 0.8448], ["O", "4e", 0.1495, 0.6238, 0.3814], ["O", "4e", 0.2635, 0.5335, 0.8827], ["O", "4e", 0.2879, 0.0527, 0.9002], ["O", "4e", 0.3804, 0.1687, 0.3397]], "relaxed_in": "vdW-DF2", "starting_structure": "a measured one from the Crystallography Open Database"}, "values": {"bulk_modulus_in_GPa": 141, "shear_modulus_in_GPa": 90, "Young's_modulus_in_GPa": 224}, "notes_on_the_results": {"notes": ["Elastic constants in GPa (atoms relaxed under strains of about 1%, x along a and y in the plane of a and b): C₁₁ = 262, C₁₂ = 74.6, C₁₃ = 93.9, C₂₂ = 239, C₂₃ = 75.5, C₃₃ = 292, C₄₄ = 101, C₅₅ = 104, C₆₆ = 72.8, C₁₅ = 18.9, C₂₅ = 18.1, C₃₅ = −10.9, C₄₆ = 12.6.", "A polycrystal, by Hill's mean: bulk modulus 141 GPa, shear modulus 90.5 GPa, Young's modulus 224 GPa, Poisson's ratio 0.24."]}, "run_times": {"this_calculation": ["The learned potential PET-OMat, finite-difference Hessian to precondition DFT's relaxation, 9 runs (36 atoms): 12 to 23 s each on 4 vCPUs (AMD EPYC), summing to 2.8 min.", "VASP, vdW-DF2 relaxation in a fixed cell for the elastic constants, 9 runs (36 atoms, 64 k-points): from 4.2 min (2 steps) to 21 min (7 steps) on 32 vCPUs, summing to 93 min.", "Together these used 50 vCPU-hours."]}}